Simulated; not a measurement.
{"material": "amorphous Sb₄₆Se₅₄", "family": "infrared chalcogenide glasses", "design": {"base": "Se", "second": "Sb", "second_percent": 46, "third": null, "third_percent": 0, "fourth": null, "fourth_percent": 0}, "nominal_atomic_percent": {"Sb": 46.0, "Se": 54.0}, "method": "One cell of this glass, which learned potentials quenched from the melt and DFT then relaxed. One cell's values scatter about the glass's. The melts were cooled under a load, which was chosen to bring six trial glasses near their measured densities. So fast a quench leaves more disorder than a real glass has, and the composition may really crystallise or unmix. The cells were relaxed in r²SCAN+rVV10 at one k-point, without spin, first by VASP and then more tightly by our DFT code, which moved this cell's atoms by up to 0.50 Å. The density, the neighbours, the spectrum and HSE06's levels are our DFT code's, of the cells as it left them. The moduli, the formation energy and any dielectric constant are VASP's, of the cells as VASP had left them. A cell counts as relaxed if no force is over 0.15 eV/Å. A learned potential proposes how the ions follow a strain or a field, and directions in which it slides are pinned. That can leave one cell's modulus a fifth too high. The moduli are Voigt's averages, an upper bound. Neighbours are counted within 0.4 Å of the sum of their covalent radii but not across four-membered rings, and their means are over the atoms. The mean bond length averages each kind of bond's median. The formation energy is from the elements' crystals and molecules, whose runs had their own cutoff and k-meshes, with no correction. The electrons' responses are plain r²SCAN's. The spectrum is our DFT code's, of independent electrons on a 2×2×2 mesh, with the empty bands raised by HSE06's shift. Tauc's line is fitted where α is 100,000 to 400,000 per cm. The index is at 1550 nm, from that spectrum alone. The index leaves out the defects' absorption, below the Tauc gap or under 0.25 eV in r²SCAN. From that cut up to the foot of the range of Tauc's fit, or to 0.2 eV above the cut if that is higher, ε₂ is capped by a curve of Tauc's form, (1 − cut/E)², which is scaled to meet the spectrum there, so that ε₂ falls to zero with no step. That shape is a choice. The cut, and the share of ε₂ that the cap keeps, are the whole glass's. A nearly gapless cell's index can be a fifth from the others'. In plain r²SCAN this cell's gap is 0.86 eV at Γ, but 0.70 eV on the spectrum's mesh, so a gap at Γ overstates its band gap.", "check_against_measurements": {"summary": "Against measurements on chalcogenide films and glasses, this method's mean error, and its root-mean-square error in a change, were: density 3% low and 4% (32 cases, and 1 with no value); Young's modulus 14% low and 20% (32 cases); index 7% high and 11% (18 cases); dielectric constant κ 4% high and 24% (8 cases, and 2 with no value); Tauc gap 22% low and 29% (27 cases). Over amorphous materials of all sorts, they were 1% high and 2% for 50 bond lengths, and 1% high and 13% for 53 coordination numbers. Between like materials the Tauc gap did no better than predicting no change. There were too few cases to judge dielectric constant κ. No formation energy or thermal conductivity was compared. The check didn't have the cap on the spectrum, or our DFT code's relaxation, spectra and levels, so the errors with those are untested.", "properties": {"density": {"bar": "met", "least_change_taken_as_resolved": "10%"}, "Young's modulus": {"bar": "missed, with an error in a change of 20%, against a bar of 13% and 44% for predicting no change", "least_change_taken_as_resolved": "22%"}, "refractive index": {"bar": "missed, with an error in a change of 11%, against a bar of 3.5% and 22% for predicting no change", "least_change_taken_as_resolved": "13%"}, "mean bond length": {"bar": "missed, with an error in a change of 2.7% among films, against a bar of 2% and 22% for predicting no change", "least_change_taken_as_resolved": "4%"}, "mean coordination number": {"bar": "missed, with an error in a change of 13% (15% among films), against a bar of 10% and 69% for predicting no change", "least_change_taken_as_resolved": "17%"}}, "failed": {"Tauc gap, between like materials": "an error in a change of 29%, against a bar of 9% and 24% for predicting no change"}}, "atoms_in_the_cell": {"Sb": 46, "Se": 54}, "density_g_per_cm3": 5.367, "youngs_modulus_gpa": null, "mean_coordination": 2.64, "mean_bond_length_angstrom": 2.676, "formation_energy_ev_per_atom": -0.15, "refractive_index": 3.681, "tauc_gap_ev": 0.913, "bulk_modulus_gpa": null, "shear_modulus_gpa": null, "hse06_gap_between_levels_at_gamma_ev": 1.127, "failures": ["It gave no response to a field. As VASP had left it, its ε∞ was very uneven or far too large, as a level in the gap can make it, and is left out."], "structure_from_the_learned_potential": {"cubic_cell_side_angstrom": 14.371, "positions_angstrom": {"Sb": [[1.307, 6.736, 2.448], [13.378, 13.625, 8.723], [7.718, 4.253, 10.608], [9.306, 0.564, 13.188], [2.533, 4.61, 6.406], [3.921, 4.087, 0.677], [3.821, 6.476, 9.337], [14.357, 12.274, 5.0], [6.279, 12.098, 6.988], [1.803, 10.434, 1.266], [0.444, 6.687, 12.42], [3.016, 0.751, 4.52], [13.64, 8.843, 2.616], [0.918, 11.226, 11.101], [6.482, 4.051, 3.518], [5.671, 8.153, 1.206], [2.927, 12.552, 7.808], [11.784, 11.433, 13.56], [12.688, 2.648, 13.62], [12.07, 4.458, 2.644], [10.001, 12.073, 5.466], [11.207, 11.777, 9.402], [2.882, 8.375, 4.218], [14.062, 2.05, 6.014], [1.308, 0.57, 0.194], [4.324, 2.465, 9.975], [6.761, 6.65, 12.039], [4.55, 11.689, 14.368], [9.836, 8.324, 6.244], [10.294, 3.036, 12.042], [11.434, 11.449, 2.112], [13.926, 8.119, 9.031], [7.923, 0.932, 4.483], [4.728, 9.944, 10.127], [1.786, 3.993, 12.227], [4.964, 1.399, 0.018], [11.109, 1.677, 9.577], [8.812, 8.94, 13.795], [9.355, 8.28, 9.157], [6.063, 7.748, 6.354], [11.819, 0.771, 3.247], [10.654, 6.008, 13.509], [11.384, 7.141, 3.574], [7.259, 11.741, 2.713], [6.325, 13.7, 10.874], [10.338, 4.346, 7.124]], "Se": [[2.259, 7.221, 6.462], [5.763, 9.709, 13.109], [6.848, 5.816, 0.142], [12.628, 9.916, 10.615], [3.061, 0.678, 12.683], [5.648, 0.568, 8.681], [5.976, 13.555, 4.384], [13.688, 12.713, 2.431], [2.48, 8.032, 0.459], [11.322, 8.353, 0.176], [8.114, 6.32, 5.729], [0.644, 11.753, 13.724], [14.086, 2.635, 11.463], [10.691, 3.017, 4.374], [6.534, 2.724, 5.765], [11.567, 14.16, 5.637], [5.648, 4.376, 8.714], [8.609, 13.313, 7.26], [9.892, 4.585, 1.172], [4.841, 10.734, 2.45], [11.594, 10.7, 7.046], [8.124, 8.96, 1.941], [0.136, 4.563, 5.487], [11.994, 6.837, 6.145], [6.792, 7.919, 8.989], [12.537, 3.524, 8.355], [0.661, 1.26, 3.625], [13.09, 5.296, 14.101], [9.242, 11.334, 13.03], [9.056, 2.266, 8.134], [3.465, 12.186, 10.718], [4.217, 6.129, 11.882], [7.203, 10.064, 5.622], [7.35, 1.992, 2.139], [2.64, 12.425, 4.901], [0.538, 11.51, 8.02], [3.818, 10.113, 7.566], [1.849, 4.792, 8.966], [11.756, 14.048, 13.008], [3.305, 14.324, 1.757], [13.023, 6.275, 10.6], [5.131, 7.079, 3.705], [0.193, 13.719, 11.011], [6.072, 2.386, 11.944], [1.981, 1.424, 7.101], [3.903, 3.581, 3.248], [8.886, 14.099, 10.744], [6.809, 13.045, 0.532], [1.362, 3.314, 0.5], [1.798, 8.271, 10.384], [9.825, 5.749, 9.471], [9.907, 13.72, 2.153], [6.928, 11.335, 9.662], [14.337, 9.652, 4.985]]}}, "structure_relaxed_by_dft": {"cubic_cell_side_angstrom": 14.506, "positions_angstrom": {"Sb": [[1.33, 6.782, 2.458], [13.526, 13.671, 8.736], [7.982, 4.041, 10.512], [9.365, 0.719, 13.193], [2.566, 4.57, 6.573], [4.22, 4.211, 0.692], [3.969, 6.469, 9.482], [14.502, 12.257, 5.067], [6.412, 12.197, 7.079], [1.901, 10.568, 1.161], [0.461, 6.735, 12.885], [2.785, 0.81, 4.71], [13.767, 8.81, 2.583], [0.849, 11.308, 11.232], [6.213, 4.13, 3.292], [5.664, 8.43, 1.383], [2.919, 12.633, 7.972], [11.712, 11.652, 13.513], [13.029, 2.911, 13.918], [12.421, 4.492, 2.789], [10.18, 12.147, 5.486], [11.383, 11.808, 9.454], [2.788, 8.441, 4.308], [13.943, 2.245, 6.085], [1.385, 0.491, 0.225], [4.415, 2.519, 9.922], [7.156, 6.462, 11.933], [4.436, 11.913, 14.471], [9.95, 8.376, 6.292], [10.379, 3.157, 12.005], [11.41, 11.369, 1.973], [14.35, 7.977, 9.335], [7.825, 0.999, 4.463], [4.814, 10.139, 10.306], [1.937, 4.031, 12.781], [4.97, 1.443, 0.029], [11.363, 1.759, 9.615], [8.666, 9.099, 13.869], [9.484, 8.285, 9.202], [6.215, 7.904, 6.429], [12.144, 0.39, 3.109], [10.245, 5.824, 13.949], [11.586, 7.116, 3.695], [7.266, 11.99, 2.757], [6.44, 13.929, 10.934], [10.5, 4.403, 7.098]], "Se": [[2.387, 7.245, 6.548], [5.469, 9.942, 13.137], [7.463, 5.86, 14.435], [12.777, 9.942, 10.642], [3.002, 0.768, 12.772], [5.72, 0.556, 8.693], [5.887, 13.729, 4.512], [13.639, 12.724, 2.413], [2.62, 8.128, 0.557], [11.05, 8.292, 0.047], [8.208, 6.424, 5.731], [0.467, 11.69, 13.785], [14.238, 2.882, 11.703], [11.375, 3.007, 4.656], [6.669, 2.924, 5.673], [11.772, 14.214, 5.592], [5.494, 4.43, 8.527], [8.803, 13.377, 7.274], [10.061, 4.402, 1.61], [4.841, 10.824, 2.403], [11.738, 10.741, 7.096], [8.161, 9.269, 1.945], [0.18, 4.678, 5.572], [12.149, 6.919, 6.27], [6.907, 8.036, 9.02], [12.717, 3.703, 8.425], [0.413, 1.288, 3.649], [13.047, 5.51, 14.371], [9.192, 11.465, 13.02], [9.394, 2.168, 8.008], [3.448, 12.362, 10.733], [4.585, 6.06, 11.994], [7.374, 10.171, 5.692], [7.12, 1.968, 2.106], [2.586, 12.614, 4.87], [0.519, 11.548, 7.974], [3.979, 10.318, 7.607], [1.813, 4.993, 9.101], [11.798, 14.26, 13.287], [3.401, 0.082, 1.795], [13.261, 6.341, 10.985], [5.102, 7.256, 3.694], [0.088, 13.809, 11.056], [6.17, 2.428, 11.902], [1.875, 1.525, 7.169], [3.637, 3.705, 3.223], [9.022, 14.243, 10.795], [6.826, 13.226, 0.607], [1.06, 3.191, 0.602], [1.931, 8.323, 10.827], [10.102, 5.819, 9.543], [9.967, 13.543, 2.23], [7.02, 11.526, 9.791], [14.381, 9.634, 4.964]]}}, "structure_as_vasp_had_left_it": {"cubic_cell_side_angstrom": 14.483, "positions_angstrom": {"Sb": [[1.272, 6.768, 2.4], [13.518, 13.653, 8.739], [7.886, 4.059, 10.62], [9.421, 0.621, 13.202], [2.539, 4.565, 6.532], [4.058, 4.16, 0.742], [3.901, 6.423, 9.462], [14.458, 12.235, 5.109], [6.386, 12.176, 7.063], [1.926, 10.548, 1.217], [0.441, 6.718, 12.684], [2.827, 0.823, 4.688], [13.742, 8.855, 2.611], [0.898, 11.348, 11.292], [6.368, 4.07, 3.503], [5.698, 8.207, 1.22], [2.888, 12.599, 7.989], [11.845, 11.565, 13.572], [12.966, 2.735, 13.899], [12.27, 4.514, 2.731], [10.162, 12.192, 5.471], [11.325, 11.844, 9.475], [2.835, 8.386, 4.211], [13.921, 2.285, 6.037], [1.403, 0.58, 0.279], [4.3, 2.471, 9.877], [7.053, 6.428, 12.102], [4.54, 11.817, 14.476], [9.94, 8.393, 6.318], [10.335, 3.146, 12.08], [11.458, 11.45, 2.053], [14.207, 8.096, 9.258], [7.891, 0.91, 4.49], [4.852, 10.053, 10.286], [1.822, 3.985, 12.381], [5.007, 1.428, 0.057], [11.315, 1.791, 9.627], [8.818, 9.051, 13.843], [9.398, 8.277, 9.235], [6.176, 7.892, 6.37], [12.151, 0.521, 3.126], [10.474, 5.931, 13.771], [11.533, 7.157, 3.714], [7.289, 11.885, 2.729], [6.404, 13.912, 10.946], [10.413, 4.427, 7.109]], "Se": [[2.418, 7.24, 6.483], [5.683, 9.884, 13.12], [6.993, 5.78, 0.118], [12.682, 9.957, 10.663], [3.06, 0.734, 12.8], [5.659, 0.51, 8.682], [5.941, 13.646, 4.447], [13.696, 12.775, 2.48], [2.52, 8.111, 0.47], [11.233, 8.331, 0.17], [8.205, 6.428, 5.715], [0.614, 11.898, 13.836], [14.096, 2.795, 11.611], [11.195, 3.019, 4.568], [6.638, 2.778, 5.781], [11.769, 14.26, 5.606], [5.382, 4.375, 8.485], [8.757, 13.414, 7.263], [9.945, 4.613, 1.463], [4.879, 10.782, 2.399], [11.694, 10.777, 7.097], [8.14, 9.102, 1.893], [0.147, 4.725, 5.517], [12.116, 6.903, 6.298], [6.829, 7.966, 8.997], [12.664, 3.702, 8.371], [0.51, 1.389, 3.588], [13.041, 5.358, 14.251], [9.298, 11.461, 13.102], [9.296, 2.221, 8.092], [3.454, 12.279, 10.775], [4.436, 5.995, 11.974], [7.379, 10.157, 5.679], [7.229, 1.983, 2.155], [2.576, 12.593, 4.927], [0.499, 11.492, 8.036], [3.967, 10.285, 7.618], [1.705, 5.007, 9.037], [11.875, 14.146, 13.088], [3.432, 0.064, 1.825], [13.136, 6.371, 10.854], [5.12, 7.145, 3.63], [0.228, 13.871, 11.0], [6.078, 2.379, 11.872], [1.805, 1.545, 7.154], [3.781, 3.637, 3.307], [8.979, 14.242, 10.767], [6.863, 13.209, 0.604], [1.321, 3.352, 0.435], [1.845, 8.326, 10.756], [10.009, 5.801, 9.536], [10.013, 13.65, 2.195], [7.014, 11.497, 9.762], [14.405, 9.613, 5.002]]}}, "notes_on_the_results": {"why_null": "Values of youngs_modulus_gpa, bulk_modulus_gpa and shear_modulus_gpa that aren't known to be sound are left out."}, "run_times": ["melt and quench on a learned NEP in LAMMPS, and an anneal on PET-MAD-S 1.6, 6 runs (100 atoms): 689 to 873 s each on 4 vCPUs (Intel Xeon).", "r²SCAN+rVV10 relaxation in our DFT code, 6 runs (100 atoms): 82 to 533 s each on 8 vCPUs (AMD EPYC, Intel Xeon).", "r²SCAN optical spectrum and HSE06 levels in our DFT code, 6 runs (100 atoms): 172 to 287 s each on 16 vCPUs (Intel Xeon)."]}